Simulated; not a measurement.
{"formula": "Ta2VRu", "space_group": "P4/mmm", "property": "optical response and colour of a metal", "method": {"name": "r²SCAN", "program": "dft", "known_error": "In our tests on 21 metals, its reflectance near 633 nm missed the measured one by 4 percentage points in the median, but by 19 to 28 in copper, TiN and AuAl₂, and in an earlier test by 38 in VN."}, "notes": ["The spectrum is that of independent particles, without local fields or spin–orbit coupling. The free electrons' damping isn't calculated, but taken as 0.1 eV. The transitions between bands are smeared by 0.1 eV, and their lifetimes, which would smooth peaks and dips, are left out.", "A reflectance is a flat surface's at normal incidence, and the colour is that of its mirror reflection in daylight. They and ε are means over polarisations. The film is free-standing and has that mean ε, and the sunlight is AM1.5G. The sphere is far smaller than the wavelength, and a value for a range is a mean over photon energy.", "The lowest plasmon is taken as the first energy at which ε₁ rises through zero with an ε₂ under 2, or under 5 if that zero is sharp. The strongest peak of energy loss can lie far higher. Over 8 eV ε₁ often grazes zero, so the plasmon can be many eV wide, and another zero could have counted. Its energy hasn't been tested against measurement."], "values": {"unscreened_plasma_energy_of_free_electrons_eV": 5.05, "polarisation_of_plasmon_and_onset": "none, as they are those of the mean ε", "lowest_plasmon_eV": 16.44, "interband_onset_eV": null, "reflectance_percent": {"450 nm": 57, "550 nm": 62, "633 nm": 60, "650 nm": 60}, "permittivity_at_633_nm": {"ε1": 4.0, "ε2": 34}, "interband_ε2": {"0.5 eV": 82, "0.75 eV": 53, "1 eV": 36, "1.25 eV": 32, "1.5 eV": 33, "2 eV": 34, "3 eV": 20, "5 eV": 15}, "colour_CIELAB": {"L*": 82, "a*": -2, "b*": 3, "C*": 3}, "sunlight_absorbed_by_an_opaque_piece_percent": 38, "daylight_through_a_10_nm_film_percent": 13, "width_of_hyperbolic_range_eV": 0.0, "absorption_of_a_small_sphere_in_water_um2_per_um3": {"400 to 700 nm": 10, "700 to 1350 nm": 4.0}, "mean_interband_ε2_from_800_to_2500_nm": 43}, "structure": {"cell": {"a": 4.457, "c": 3.132}, "sites": [["Ta", "2e", 0, 0.5, 0.5], ["V", "1a", 0, 0, 0], ["Ru", "1c", 0.5, 0.5, 0]], "relaxed_in": "r²SCAN", "starting_structure": "a calculated one from the Open Quantum Materials Database"}, "ground_state": {"method": "r²SCAN", "program": "dft", "energy_above_hull_meV_per_atom": 14, "magnetic_order": "none"}, "notes_on_the_results": {"notes": ["The free electrons' plasma energy is 5.05 eV (5.1 across c and 5.0 along c). The mean ε₁ first rises through zero at 1.21 eV, but with an ε₂ of 34 that is too damped to count as a plasmon. The lowest zero that is sharp, or has little loss, is the plasmon at 16.44 eV.", "The mean ε₂ of the transitions between bands is already over 1 at 0.3 eV, the lowest energy that is looked at, so no onset is given. A clear window, in which it stays under 1 just above the plasmon, is looked for only where the plasmon lies under 5 eV.", "At 633 nm, depending on the polarisation, it reflects 58% across c and 64% along c, a contrast of 6 points.", "The absorption of a small sphere of it in water has no strong, clear peak between 0.5 and 5 eV, but rises to 35 μm² per μm³ by 5 eV. The sphere's plasmon needs ε₁ near −3.5 and a small ε₂.", "From 4.52 eV to 5.27 eV, ε₁ is negative for one polarisation and positive for another, and that is the widest of several such stretches. But to count as hyperbolic it has to be larger in size than ε₂ in both, and no such range is 0.05 eV wide. Within that stretch it comes nearest at 4.87 eV, where ε is −1.1 + 14i across c and 0.99 + 13i along c.", "The remaining notes are on the crystal's structure and ground state.", "The crystal lies 14 meV per atom above another structure of this formula, one from OQMD in space group P4/mmm too but with its atoms arranged differently."]}, "run_times": {"this_property": ["r²SCAN single point with independent-particle optics (4 atoms, 882 k-points, 441-point k-mesh for the optics, 68 bands, k·p interpolation between the k-points): 37 s on 4 vCPUs (Intel Xeon)."]}}